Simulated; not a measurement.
{"formula": "Ga27As26N", "space_group": "P1", "property": "point defect", "of": {"defect": "interstitial H"}, "method": {"name": "r²SCAN supercell at one k-point, searched from several starting structures in PBEsol, relaxed in VASP, given its energies by single points in our DFT code, corrected for its size, and set against HSE06's band edges", "program": "VASP 6.6.1 for the supercells' structures, with our DFT code for their energies, our DFT code for the band edges and the permittivity, and pydefect 0.10.1 for the correction", "known_error": "This sort of defect wasn't checked systematically, but donors' levels deeper than 0.1 eV were 0.4 eV from measured ones on average, and anion vacancies' 0.6 eV; formation energies were 0.5 eV off for Schottky and Frenkel pairs, nearly all in halides, and a like calculation of neutral oxygen vacancies was 0.8 eV off. All those tests but the oxygen vacancies' had VASP's energies for the supercells, and not our DFT code's. The cells weren't relaxed again in our DFT code, which would usually change the energies only slightly. A capture's relaxation and emission peak are more sensitive to that."}, "notes": ["Charges from +1 to −1 were calculated, in a supercell of 108 atoms whose images lie 13.8 Å apart. There, at one mean-value k-point, away from Γ, VASP relaxed twelve defect structures with PBEsol, and then, with r²SCAN, the best at each charge that the defect held. A relaxation stops, often at its first step in the second functional, once it is predicted to gain under 4 meV more in the first or 8 meV in the second, and that gain is counted. One that runs out of steps may have up to 50 meV left. The size correction (after Kumagai and Oba) uses a static permittivity of 14.1.", "But for a few atoms, the crystal's cell is nearly 27 copies of a smaller one. The smaller cell's bands and phonon branches are folded into this one's zone, so a gap may be direct, or a state or mode lie at Γ, only by that folding.", "H₂ is taken as no richer than at 1000 K and 1 bar, and all else is at 0 K.", "Only its likeliest places were calculated, so a lower one may have been missed. Only the nearest neighbours are listed, so longer bonds may be left out."], "caution": "Some of these results are doubtful; see the notes after them.", "values": {"host_band_gap_eV": 1.07, "stable_charges": [1, 0], "transition_levels": [{"charges": "+1/0", "above_valence_band_eV": 0.88, "below_conduction_band_eV": 0.19}], "formation_energy_with_fermi_level_at_valence_band_top_eV": {"+1": 0.32, "0": 1.2, "-1": 2.55}, "formation_energy_with_fermi_level_in_mid_gap_eV": 0.86, "growth_for_these_energies": {"favours_the_defect": "most", "chemical_potentials_from_elements_at_0_K_eV": {"H": -0.71}, "in_equilibrium_with": ["H₂ gas at 1000 K and 1 bar"]}, "unpaired_electrons": {"+1": 0, "0": 1}, "capture_of_a_carrier": {"charge_before": 0, "captures": "hole", "zero_phonon_line_eV": 0.88, "relaxation_energy_eV": 0.44, "mean_phonon_energy_meV": 47, "huang_rhys_factor": null, "classical_barrier_to_nonradiative_capture_eV": 0.11, "emission_peak_if_radiative_eV": 0.44, "emission_width_at_300_K_eV": 0.4}}, "structure": {"cell": {"a": 6.882, "b": 13.181, "c": 14.335, "alpha": 67.9, "beta": 85.42, "gamma": 85.01}, "sites": [["Ga", "1a", 0, 0, 0], ["Ga", "1a", 0.0177, 0.1609, 0.4059], ["Ga", "1a", 0.0405, 0.0774, 0.6989], ["Ga", "1a", 0.1148, 0.2237, 0.1156], ["Ga", "1a", 0.1475, 0.2975, 0.8168], ["Ga", "1a", 0.1812, 0.3713, 0.5194], ["Ga", "1a", 0.2198, 0.4449, 0.2231], ["Ga", "1a", 0.2599, 0.5225, 0.9256], ["Ga", "1a", 0.2938, 0.5942, 0.6295], ["Ga", "1a", 0.3386, 0.6636, 0.334], ["Ga", "1a", 0.3704, 0.7435, 0.0373], ["Ga", "1a", 0.4067, 0.8224, 0.7366], ["Ga", "1a", 0.4372, 0.8952, 0.4421], ["Ga", "1a", 0.482, 0.9686, 0.1477], ["Ga", "1a", 0.5194, 0.041, 0.8449], ["Ga", "1a", 0.573, 0.1292, 0.5289], ["Ga", "1a", 0.605, 0.1901, 0.2831], ["Ga", "1a", 0.6293, 0.2587, 0.9705], ["Ga", "1a", 0.6667, 0.3339, 0.6692], ["Ga", "1a", 0.7044, 0.3786, 0.3759], ["Ga", "1a", 0.7416, 0.4822, 0.0754], ["Ga", "1a", 0.7755, 0.5571, 0.7779], ["Ga", "1a", 0.8087, 0.6281, 0.4793], ["Ga", "1a", 0.8485, 0.6998, 0.1887], ["Ga", "1a", 0.8888, 0.7797, 0.8882], ["Ga", "1a", 0.9213, 0.8525, 0.5898], ["Ga", "1a", 0.9612, 0.9253, 0.2972], ["As", "1a", 0.0252, 0.804, 0.0298], ["As", "1a", 0.0615, 0.8817, 0.7291], ["As", "1a", 0.0897, 0.9627, 0.4333], ["As", "1a", 0.1371, 0.0294, 0.1391], ["As", "1a", 0.1745, 0.1032, 0.8408], ["As", "1a", 0.2103, 0.1797, 0.5378], ["As", "1a", 0.2466, 0.2488, 0.259], ["As", "1a", 0.2868, 0.3262, 0.9562], ["As", "1a", 0.3226, 0.3991, 0.6586], ["As", "1a", 0.368, 0.4664, 0.363], ["As", "1a", 0.3983, 0.5482, 0.066], ["As", "1a", 0.4342, 0.6257, 0.7666], ["As", "1a", 0.4671, 0.6983, 0.4716], ["As", "1a", 0.5096, 0.7718, 0.1768], ["As", "1a", 0.5456, 0.8452, 0.8783], ["As", "1a", 0.5833, 0.927, 0.577], ["As", "1a", 0.6216, 0.9983, 0.2883], ["As", "1a", 0.6572, 0.0671, 0.9875], ["As", "1a", 0.6947, 0.1435, 0.6832], ["As", "1a", 0.7669, 0.2855, 0.1136], ["As", "1a", 0.8032, 0.3612, 0.8104], ["As", "1a", 0.836, 0.4308, 0.5079], ["As", "1a", 0.8742, 0.5021, 0.2193], ["As", "1a", 0.9155, 0.5848, 0.917], ["As", "1a", 0.9494, 0.6567, 0.6188], ["As", "1a", 0.9932, 0.7295, 0.3248], ["N", "1a", 0.7264, 0.2146, 0.3984]], "relaxed_in": "r²SCAN", "starting_structure": "a calculated one from the Open Quantum Materials Database"}, "ground_state": {"method": "r²SCAN", "program": "our DFT code", "energy_above_hull_meV_per_atom": 28, "magnetic_order": "none"}, "notes_on_the_results": {"notes": ["Aligned by the mean electrostatic potential, HSE06's valence-band top lies 0.16 eV below r²SCAN's, and its conduction-band bottom 0.25 eV above r²SCAN's, whose gap is 0.65 eV with the supercell's settings. Unless it is said below, a deep level stays put while those edges move, so its depth changes by that edge's shift.", "The formation energies and levels are from single points in our DFT code with r²SCAN, at the same k-point, on the structures that VASP relaxed: the perfect cell's and the defect's at charges of +1, 0 and −1, and also as the trapped electron distorts it. The elements' energies are our DFT code's too, as the chemical potentials are. The structures, the spins, the orbitals that decide which states count and the relaxation that follows a capture are VASP's. So are r²SCAN's own gap and band edges above.", "No negative state was found to be stable in the gap (though the crossing (0/−1) lies only 0.29 eV inside the conduction band).", "At a charge of +1, it has 1 N at 1.03 Å, and one Ga atom has moved 1.0 Å away from it. At a charge of 0, with one unpaired electron and 44% of the atoms' spin on one Ga, it has 1 N at 1.05 Å.", "At a charge of −1 it or the atoms near it can rearrange, but the best such structure that was found misses being stable by 0.29 eV where it comes nearest: it has 2 Ga at 1.73 Å.", "At a charge of 0 the defect can capture a hole from the valence-band top, which frees 0.88 eV. The atoms then move, by 4.0 amu^½ Å in mass-weighted distance, and give 0.44 eV to phonons, so the emission peaks at 0.44 eV. Of that relaxation, 0.02 eV is the correction for the cell's size, mostly for the ions' polarisation beyond it. The motion and its forces are only those within the cell. By the forces that set off that motion, the phonons' mean energy is 47 meV, and so the Huang–Rhys factor is 9.3. That makes the band 0.34 eV wide at half its height in the cold, and 0.40 eV at 300 K. The two states' parabolas cross 0.11 eV up, which is the classical barrier to capture without light. Any error in HSE06's gap passes into these energies. Stiff modes rule the phonons' mean energy, and far softer ones the atoms' motion, so that Huang–Rhys factor can't be trusted. In our tests in GaN, this method's emission peaks were 0.15 to 0.9 eV too low.", "The remaining notes are on the crystal's structure and ground state.", "At its size, the gap in r²SCAN is typically 20 to 40% too narrow, by our tests, and can be under half the real one."]}, "run_times": {"this_property": ["Our DFT code, r²SCAN single point, 6 runs: from 3.2 min (109 atoms, 1 k-point, charged cell) to 4.1 min (109 atoms, 1 k-point, spin-polarised) on 4 vCPUs (Intel Xeon), summing to 21 min.", "Our DFT code, HSE06 single point (54 atoms, 4 k-points): 11 min on 32 vCPUs (AMD EPYC).", "Our DFT code, r²SCAN single point with band energies (54 atoms, 20 k-points, bands at 4 k-points): 61 s on 16 vCPUs (AMD EPYC).", "Our DFT code, r²SCAN single point with band energies (54 atoms, 20 k-points, bands at 12 k-points): 7.0 min on 4 vCPUs (Intel Xeon).", "Our DFT code, r²SCAN DFPT Γ-point phonons, permittivity and Born charges with their ground state (54 atoms, 36 k-points, further k-points of its own for the field's response): 2.4 h on 16 vCPUs (AMD EPYC).", "pydefect, finite-size charge corrections, 20 runs: 2 to 7 s each on 4 vCPUs, summing to 59 s.", "Its runs, timed or not, include those on the perfect crystal, and any on an element, but not those behind its hull of competing phases."]}}